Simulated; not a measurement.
{"formula": "KBa3NpS6", "space_group": "R-3c", "property": "electric field gradients and quadrupole couplings", "method": {"name": "r²SCAN+rVV10", "program": "dft", "known_error": "In our tests on 74 crystals, none a known magnet or with a U, 83 quadrupole couplings lay typically 10% from the measured ones, but small ones can be far off, and in four salts with nearly degenerate d orbitals Fe's Mössbauer splittings were mostly 1.6 to 3 times too large."}, "notes": ["The gradients are for atoms at rest. Vzz is the tensor's principal value of largest size. A coupling is the size of eQVzz/h, for the isotope's tabulated quadrupole moment Q (Stone, IAEA, INDC(NDS)-0833, 2021).", "Spin–orbit coupling is left out, which can move the gradients at and beside Np. In our tests it moved some heavy elements' by next to nothing, and Bi's in Bi₂Se₃ by over half.", "The gradients are those of the magnetic state, whose order, uneven filling of the orbitals or slight distortion can give a site a gradient or an asymmetry that the structure's symmetry forbids. Where it makes a site's atoms differ, the largest is given. An NQR line leaves out the hyperfine field of that order, which would split it.", "The remaining notes are on the crystal's structure and ground state.", "A partly filled 5f shell has several states in r²SCAN, and a calculation can end in one that is up to 0.1 eV per atom above the lowest, with another gap and another ranking of the magnetic orders.", "The ground state's moments on neptunium are the spins alone, without the orbital moments that spin–orbit coupling brings. The real moments on neptunium, and their order, may be quite different, or they may vanish.", "r²SCAN puts the filled 5f levels of neptunium too high and the empty ones too low, so the real gap may be much wider than r²SCAN's.", "The ground state's two gaps alone don't show whether spin–orbit coupling has inverted the bands.", "With spin–orbit coupling a gap in r²SCAN+rVV10 is usually too narrow, unless the bands are inverted, so it needn't be nearer the real one than the gap without.", "r²SCAN+rVV10 can choose the wrong magnetic order, or give one to a crystal that really has none."], "caution": "Some of these results are doubtful; see the notes after them.", "structure": {"cell": {"a": 12.06, "c": 15.102}, "sites": [["K", "6a", 0, 0, 0.25], ["Ba", "18e", 0.3682, 0, 0.25], ["Np", "6b", 0, 0, 0], ["S", "36f", 0.026, 0.1895, 0.4001]], "relaxed_in": "r²SCAN+rVV10", "starting_structure": "a guess, made by putting other elements into another crystal's structure, and relaxing or resizing it with learned potentials"}, "values": {"sites": {"K": {"Vzz_1e21_V_per_m2": -2.94, "asymmetry": 0.0, "Vzz_axis": "along c", "isotope": "39K", "quadrupole_coupling_size_MHz": 4.28, "highest_NQR_line_MHz": 2.14}, "Ba": {"Vzz_1e21_V_per_m2": -7.5, "asymmetry": 0.26, "isotope": "137Ba", "quadrupole_coupling_size_MHz": 42.8, "highest_NQR_line_MHz": 21.6}, "Np": {"Vzz_1e21_V_per_m2": null}, "S": {"Vzz_1e21_V_per_m2": -1.11, "asymmetry": 0.8, "isotope": "33S", "quadrupole_coupling_size_MHz": 1.87, "highest_NQR_line_MHz": 1.03}}}, "ground_state": {"method": "r²SCAN+rVV10", "program": "dft", "energy_above_hull_meV_per_atom": 1, "magnetic_order": "antiferromagnetic"}, "notes_on_the_results": {"notes": ["In 10²¹ V/m², Vzz comes out as +7.05 (asymmetry 0.00) at Np. That isn't given as a value, since the f shell may be partly filled, and this calculation can't be relied on for which of its orbitals are filled.", "Where the asymmetry is near 1, Vzz's sign and axis say little."]}, "run_times": {"this_property": ["r²SCAN+rVV10 single point with electric field gradients (22 atoms, 54 k-points, spin-polarised): 52 s on 16 vCPUs (Intel Xeon)."]}}